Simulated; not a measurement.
{"formula": "La2Rh3Au4", "space_group": "Fmmm", "property": "dilute substitutional solute", "of": {"solute": "Hf"}, "method": {"name": "r²SCAN supercell, relaxed in a fixed cell and corrected for its strain", "program": "dft", "known_error": "In pure non-magnetic metals, plain r²SCAN missed 22 measured heats of solution by 0.13 eV on average and up to 0.5, 32 changes of volume by 0.6 Å³ and up to 3.8, with transition metals' the worst, and 18 bindings with a vacancy by 0.07 eV and up to 0.2, and all three heats at saturation were 0.3 to 0.7 eV too high; no compound was checked; no magnet was checked in this functional."}, "notes": ["One atom of Hf took the place of one of Rh or La or Au in a ferromagnetic supercell of 54 atoms that repeats every 9.3 Å, and the atoms were relaxed in the fixed cell. Each of four unlike sites was calculated.", "An element's sites are numbered in the order in which the structure lists them.", "The values leave out spin–orbit coupling.", "The remaining notes are on the crystal's structure and ground state.", "The magnetic orders were compared without spin–orbit coupling, which is strong on Rh, and can change which is lowest.", "r²SCAN can give a metal moments that are too large, or that the real one lacks, and can choose the wrong order."], "caution": "The crystal's structure or ground state is in some doubt; see the notes after the results.", "values": {"heat_of_solution_from_its_element_eV": null, "heat_of_solution_at_saturation_eV": null, "change_of_volume_Å3_per_solute_atom": null}, "structure": {"cell": {"a": 5.435, "b": 9.311, "c": 13.928}, "sites": [["La", "8i", 0, 0, 0.3745], ["Rh", "4a", 0, 0, 0], ["Rh", "8e", 0.25, 0.25, 0], ["Au", "16m", 0, 0.1625, 0.1686]], "relaxed_in": "r²SCAN", "starting_structure": "a guess, made by putting other elements into another crystal's structure, and relaxing or resizing it with learned potentials"}, "ground_state": {"method": "r²SCAN", "program": "dft", "energy_above_hull_meV_per_atom": 0, "magnetic_order": "ferromagnetic", "kind_of_order_is_decided_in_this_method": false}, "notes_on_the_results": {"notes": ["With the Hf on Rh1, a check fails. It changes the moments of atoms over 5.2 Å away by up to 0.3 μB, so the supercell has left the crystal's magnetic state. With the Hf on Rh2, a check fails. It changes the moments of atoms over 5.0 Å away by up to 0.4 μB, so the supercell has left the crystal's magnetic state. So the numbers below are only as calculated, and none counts as a value.", "Its heat of solution on Rh1 is −1.00 eV, counted from hcp Hf (space group P6_3/mmc), so dissolving it gives off heat. That is for the growth of the host that favours the solute most, with a chemical potential, counted from the element at 0 K, of −0.08 eV for Rh, in equilibrium with solid LaAu₃ from our own calculations and solid LaRh₂ from the Materials Project. The heat would be −0.91 eV on Rh2, −0.87 eV on La and −0.76 eV on Au, in the growth that favours each. So those differences needn't be site preferences. The Hf prefers the site of Rh1 to that of Au by 0.24 eV where the host is grown poorest in Rh or Au, and the site of Rh1 to that of La by 0.06 eV where it is poorest in La. At saturation the heat on Rh1 is 1.88 eV, with chemical potentials, counted from the elements at 0 K, of −2.89 eV for Hf and −0.08 eV for Rh, in equilibrium with solid HfRh₃ from the Materials Project, solid LaAu₃ from our own calculations and solid LaRh₂ from the Materials Project. That heat depends on how stable solid LaAu₃ really is, for which only a predicted structure was used. The higher the heat at saturation, the less dissolves.", "With the Hf on Rh1, relaxing moves the nearest atoms: 4 Rh by 0.11 Å inwards; 4 Au by 0.05 Å outwards; 4 La by 0.15 Å outwards. The Hf stays on the site, and as nearest neighbours has 4 Rh at 2.59 Å, 4 Au at 2.84 Å and 4 La at 3.38 Å. By the cell's stress and the host's bulk modulus, each atom of Hf would swell the crystal by 9.4 Å³, or 48% of a mean atom's volume. For the fixed cell's strain, 0.02 eV has been taken off its energy there. The Hf has next to no moment. It changes the crystal's net moment by −3.82 μB.", "On La the Hf would change the volume by −11.5 Å³, and has 8 Au at 3.00 to 3.24 Å, 6 Rh at 3.03 Å and 1 La at 3.43 Å. On Au it would change the volume by +5.5 Å³, and has 3 Rh at 2.50 to 2.61 Å, 4 Au at 2.90 to 3.01 Å and 4 La at 3.32 to 3.70 Å.", "No site between the atoms was calculated. Each cell was relaxed again after the Hf had been pushed 0.3 Å off its place, so that no symmetry could hold it. That gained no more than 0.02 eV. A lower form may still have been missed. Zero-point motion and the entropy of vibrations are left out.", "The remaining notes are on the crystal's structure and ground state.", "The magnetic order is undecided, since the lowest states are too close to rank with confidence."]}, "run_times": {"this_property": ["Choice of a supercell: 2 s on 16 vCPUs (Intel Xeon).", "r²SCAN single point, 7 runs (spin-polarised): from 77 s (9 atoms, 960 k-points) to 11 min (54 atoms, 160 k-points) on 16 vCPUs, summing to 36 min.", "r²SCAN relaxation in a fixed cell, 13 runs (54 atoms, 3×3×3 k-mesh, spin-polarised): from 1.7 min (4 steps) to 8.3 min (6 steps) on 16 vCPUs, summing to 58 min.", "Together these used 25 vCPU-hours.", "Its runs, timed or not, include those on the perfect crystal, but not any shared ones behind its elements' energies and its competing phases."]}}